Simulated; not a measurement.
{"formula": "Zr2Ni3Ga", "space_group": "P6_3/mmc", "property": "optical response and colour of a metal", "method": {"name": "r²SCAN", "program": "dft", "known_error": "In our tests on 21 metals, its reflectance near 633 nm missed the measured one by 4 percentage points in the median, but by 19 to 28 in copper, TiN and AuAl₂, and in an earlier test by 38 in VN."}, "notes": ["The spectrum is that of independent particles, without local fields or spin–orbit coupling. The free electrons' damping isn't calculated, but taken as 0.1 eV. The transitions between bands are smeared by 0.1 eV, and their lifetimes, which would smooth peaks and dips, are left out.", "A reflectance is a flat surface's at normal incidence, and the colour is that of its mirror reflection in daylight. They and ε are means over polarisations. The film is free-standing and has that mean ε, and the sunlight is AM1.5G. The sphere is far smaller than the wavelength, and a value for a range is a mean over photon energy.", "The lowest plasmon is taken as the first energy at which ε₁ rises through zero with an ε₂ under 2, or under 5 if that zero is sharp. The strongest peak of energy loss can lie far higher."], "structure": {"cell": {"a": 5.027, "c": 7.895}, "sites": [["Zr", "4f", "1/3", "2/3", 0.0564], ["Ni", "6h", 0.8297, 0.6594, 0.25], ["Ga", "2a", 0, 0, 0]], "relaxed_in": "r²SCAN", "starting_structure": "a calculated one from the Alexandria database"}, "values": {"unscreened_plasma_energy_of_free_electrons_eV": 3.04, "least_unscreened_plasma_energy_over_polarisations_eV": 2.92, "polarisation_of_plasmon_and_onset": "along c", "lowest_plasmon_eV": 7.78, "interband_onset_eV": null, "reflectance_percent": {"450 nm": 59, "550 nm": 62, "633 nm": 60, "650 nm": 60}, "permittivity_at_633_nm": {"ε1": -3.4, "ε2": 26}, "interband_ε2": {"0.5 eV": 83, "0.75 eV": 66, "1 eV": 57, "1.25 eV": 40, "1.5 eV": 34, "2 eV": 26, "3 eV": 14, "5 eV": 7.3}, "plasmonic_quality_−ε1/ε2_at_633_nm": 0.13, "colour_CIELAB": {"L*": 82, "a*": -1, "b*": 2, "C*": 2}, "sunlight_absorbed_by_an_opaque_piece_percent": 37, "daylight_through_a_10_nm_film_percent": 18, "width_of_hyperbolic_range_eV": 0.0, "absorption_of_a_small_sphere_in_water_um2_per_um3": {"400 to 700 nm": 13, "700 to 1350 nm": 3.9}, "mean_interband_ε2_from_800_to_2500_nm": 54}, "ground_state": {"method": "r²SCAN", "program": "dft", "energy_above_hull_meV_per_atom": 54, "magnetic_order": "none"}, "notes_on_the_results": {"notes": ["The free electrons' plasma energy is 3.04 eV (2.9 across c and 3.3 along c). The plasmon is given for light polarised along c, where the crystal conducts best. That polarisation's ε₁ first rises through zero at 1.57 eV, but with an ε₂ of 24 that is too damped to count as a plasmon. The lowest zero that is sharp, or has little loss, is the plasmon at 7.78 eV. By axis, the lowest plasmons are: none under 8 eV (a zero at 0.28 eV is too damped) across c and 7.78 eV (a zero at 1.57 eV is too damped) along c.", "For light polarised along c, the ε₂ of the transitions between bands is already over 1 at 0.3 eV, the lowest energy that is looked at, so no onset is given. A clear window, in which it stays under 1 just above the plasmon, is looked for only where the plasmon lies under 5 eV.", "At 633 nm, by axis, ε is −7.3 + 29i across c and 4.4 + 21i along c. Depending on the polarisation, it reflects 64% across c and 52% along c, a contrast of 12 points.", "The absorption of a small sphere of it in water has no strong, clear peak between 0.5 and 5 eV, but rises to 74 μm² per μm³ by 5 eV. The sphere's plasmon needs ε₁ near −3.5 and a small ε₂.", "From 1.57 eV to 2.69 eV, ε₁ is negative for one polarisation and positive for another, and that is the widest of several such stretches. But to count as hyperbolic it has to be larger in size than ε₂ in both, and no such range is 0.05 eV wide. Within that stretch it comes nearest at 2.04 eV, where ε is −7.8 + 28i across c and 5.1 + 22i along c."]}, "run_times": {"this_property": ["r²SCAN single point with independent-particle optics (12 atoms, 486 k-points, 198 bands, k·p interpolation between the k-points): 2.1 min on 4 vCPUs (AMD EPYC)."]}}